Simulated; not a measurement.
{"title": "On α-AlF₃(01-12) with one added AlF₃ unit, one Al atom takes 2 PMe₃", "sort": "ligand addition", "process": "A model of a step in thermal atomic layer etching. Materials and reagents are varied systematically, so this pair needn't be a known or workable etch.", "surface": "α-AlF₃(01-12) with one added AlF₃ unit. The reacting atom is the added Al. It starts with 5 F as neighbours, of which 1 F is terminal.", "notation": "Each energy is that of its equation's right side less the left, so it's negative where energy is released. What isn't in square brackets is a gas. PMe₃ is trimethylphosphine.", "series": [{"series": "On fluorides and fluorinated surfaces, a metal atom takes 2 PMe₃", "what_changes": "the surface", "here": "α-AlF₃(01-12) with one added AlF₃ unit"}, {"series": "On surfaces of AlF₃, a metal atom takes 2 PMe₃", "what_changes": "the face or the site", "here": "α-AlF₃(01-12) with one added AlF₃ unit"}, {"series": "On α-AlF₃(01-12) with one added AlF₃ unit, one Al atom takes 2 of a neutral base", "what_changes": "the ligand", "here": "PMe₃"}, {"series": "On α-AlF₃(01-12) with one added AlF₃ unit, one Al atom takes one PMe₃ after another", "what_changes": "their number", "here": 2}], "method": {"slab": "The slab was cut from the crystal, at r²SCAN+rVV10's lattice, as a stoichiometric and nonpolar one whose ending the learned potential PET-MAD chose. Both its sides were relaxed in r²SCAN+rVV10 before its lowest atoms were held. One formula unit was then put on top, in the lowest place that the potential found, as a model of a rough surface. For this record DFT relaxed all but the 56 held atoms of the slab's 196 (Al₄₉F₁₄₇), in a periodic cell of 13.87 by 13.87 Å at 88° (1.92 nm²) that is 32.5 Å high.", "dft": "Plane-wave PAW DFT in our DFT code, with a cutoff of 570 eV (around which the plane waves fade out), the Γ point alone, Gaussian smearing of 0.02 eV and a dipole correction. Each gas is one molecule in a box, at the same cutoff. Structures were converged on r²SCAN+rVV10's own forces, to 0.03 eV/Å unless a doubt says otherwise, by our optimiser, in which a learned potential only chooses the next point. Each energy is then a single point with a search for lower electronic states, magnetic ones included. The values in HSE06-D3(BJ), rev-vdW-DF2, RPBE and ωB97M-V are such single points on r²SCAN+rVV10's structures, and not those methods' own minima or saddles. RPBE has no dispersion term, so can put a state that dispersion binds, as it does a large adsorbed molecule, far too high.", "search": "Each changed surface was searched with the potential PET-MAD-S 1.6, learned from r²SCAN without spin, with D3(BJ) added, in 192 to 480 relaxations from random starts, short hot dynamics, ligands placed anew and hops of anions. Only forms in which every ligand is whole and bonded to the reacting atom, and no other metal atom has moved by over 1.6 Å, were counted. Those counts include a deeper search, from new starts and with more moves of anions, for the surface with 2 PMe₃ on its Al atom and the surface without its Al atom and 3 F. The vacancy was also searched without the limit on moves, which gained 0.1 eV at most. More starts were then made from these states' forms and their relatives' (with other ligands, or more or fewer, on this slab or a like one), and most were first relaxed and ranked with a second learned potential. Such a start led DFT to the given form of [the surface with 1 PMe₃ on its Al atom]. This record's counts and times leave out that ranking, and the starts that weren't kept. Molecules' shapes and spins were searched with the learned potential OrbMol-v2. DFT relaxed the lowest one or few of each, and its own lowest is given. A lower form may exist.", "crystal": "The bulk crystal is AlF₃ in the space group R-3c, relaxed in r²SCAN+rVV10, with a 5×5×5 mesh of k-points."}, "known_errors": ["This sort of step hasn't been checked against measurements on surfaces.", "A search with twice the effort and another seed led DFT to a form of one of the changed surfaces over 0.1 eV lower in 11 of 46 repeated cases (by up to 1.33 eV). Those repeats were made without any deeper search. On halides, slabs with 1.5 to 2.1 times the atoms changed 12 cases' energies by 0.076 eV on average (2.1% of their mean size), and by at most 0.22. VASP, on the same structures and where it found the same total moments, changed 26 cases' energies by 0.035 eV on average (1.3% of their mean size), and by at most 0.18. A finer k-mesh changed 24 cases' energies by 0.007 eV on average (0.2% of their mean size), and by at most 0.08.", "With two or more ligands on the atom, one search alone can miss a far lower form. ", "Molecules and crystals passed our check of the changes between like cases, against measured or tabulated enthalpies, which include the vibrations that these energies lack. r²SCAN+rVV10's mean errors, with their shares of the enthalpies' mean size, were 0.17 eV (5%) for 19 sublimations of halides, 0.10 eV (9%) for 13 gaseous dimers and adducts, 0.31 eV (33%) for 9 gas reactions that each exchange two to four F for Cl (half of it from InF₃ alone) and 0.33 eV (35%) for 4 reactions that form gaseous acetylacetonates. In the first two groups its values mostly lie above the enthalpies. On r²SCAN+rVV10's structures the four shares were 4, 8, 50 and 52% in HSE06-D3(BJ); 11, 10, 39 and 46% in rev-vdW-DF2; 43, 42, 41 and 53% in RPBE; 4, 5, 35 and 24% in ωB97M-V.", "Energies are electronic ones, extrapolated to no smearing, with no zero-point, thermal or entropy terms and no spin–orbit coupling. They hold for this slab and coverage, and the slab's size wasn't varied for this case.", "These are differences between minima. No barrier was calculated, nor any decomposition of the ligands, and each gas is the one written molecule, though some would condense or form larger ones."], "values": [{"quantity": "energy to take up the last ligand", "definition": "[the surface with 1 PMe₃ on its Al atom] + PMe₃ → [the surface with 2 PMe₃ on its Al atom]", "eV": {"r²SCAN+rVV10": -1.34, "HSE06-D3(BJ)": -1.36, "rev-vdW-DF2": -1.18, "RPBE": -0.37, "ωB97M-V": -1.26}, "agreement": "The 4 methods with dispersion agree on the sign, and span 0.18 eV, or 13% of r²SCAN+rVV10's value. RPBE, without dispersion, has the same sign as r²SCAN+rVV10."}, {"quantity": "energy for the atom to leave with its ligands", "definition": "[the surface with 2 PMe₃ on its Al atom] → [the surface without its Al atom and 3 F] + AlF₃(PMe₃)₂", "eV": {"r²SCAN+rVV10": 3.63, "HSE06-D3(BJ)": 3.43, "rev-vdW-DF2": 3.07, "RPBE": 1.26, "ωB97M-V": 3.48}, "agreement": "The 4 methods with dispersion agree on the sign, and span 0.56 eV, or 15% of r²SCAN+rVV10's value. RPBE, without dispersion, has the same sign as r²SCAN+rVV10."}, {"quantity": "energy for the atom to leave as its plain halide", "definition": "[the starting surface] → [the surface without its Al atom and 3 F] + AlF₃", "eV": {"r²SCAN+rVV10": 3.51, "HSE06-D3(BJ)": 3.19, "rev-vdW-DF2": 2.85, "RPBE": 1.82, "ωB97M-V": 3.32}, "agreement": "The 4 methods with dispersion agree on the sign, and span 0.66 eV, or 19% of r²SCAN+rVV10's value. RPBE, without dispersion, has the same sign as r²SCAN+rVV10."}, {"quantity": "energy of the whole removal from this site", "definition": "[the starting surface] + 2 PMe₃ → [the surface without its Al atom and 3 F] + AlF₃(PMe₃)₂", "eV": {"r²SCAN+rVV10": 1.18, "HSE06-D3(BJ)": 0.89, "rev-vdW-DF2": 0.79, "RPBE": 0.21, "ωB97M-V": 1.2}, "agreement": "The 4 methods with dispersion agree on the sign, and span 0.41 eV, or 35% of r²SCAN+rVV10's value. RPBE, without dispersion, has the same sign as r²SCAN+rVV10."}, {"quantity": "energy of the whole removal from the bulk crystal", "definition": "[one Al atom's share of the bulk crystal] + 2 PMe₃ → AlF₃(PMe₃)₂", "eV": {"r²SCAN+rVV10": 1.1, "HSE06-D3(BJ)": 0.84, "rev-vdW-DF2": 0.77, "RPBE": 0.21, "ωB97M-V": 1.14}, "agreement": "The 4 methods with dispersion agree on the sign, and span 0.37 eV, or 34% of r²SCAN+rVV10's value. RPBE, without dispersion, has the same sign as r²SCAN+rVV10."}], "notes": ["In the search for the surface with 1 PMe₃ on its Al atom, the learned potential met a form 0.99 eV below the given one, in which a ligand was no longer bonded to the reacting atom, and which DFT didn't calculate. That form was passed over, so the state may be metastable.", "In the search for the surface with 2 PMe₃ on its Al atom, the learned potential met a form 0.88 eV below its own lowest, in which a ligand was no longer bonded to the reacting atom, and which DFT didn't calculate. That form was passed over, so the state may be metastable."], "states": {"about": "All of these are r²SCAN+rVV10's, unless a key names another method. An atom's number is its place in the cell, and a bonded neighbour is any atom within about 1.3 times the sum of the covalent radii. A slab's gap and edges are those of the whole thin slab at its k-points, surface states and underside included, so they aren't the material's own. Where a molecule has no bound empty level, its LUMO is a state of its box. The dipole is the whole cell's, and is positive where its positive end is on top. Numbers differ from state to state. Positions are those of the reacting atom, its ligands and their bonded neighbours, or of the atoms around a vacancy, with the vacuum along +z.", "each": [{"state": "the starting surface", "formula": "Al₄₉F₁₄₇", "bonded_neighbours_Å": {"Al193": "F195 1.63, F181 1.83, F196 1.84, F194 1.84, F183 1.85"}, "bonds_that_tie_it_to_the_surface_Å": {"Al193": [1.83, 1.84, 1.84, 1.85]}, "bader_charges_e": {"Al193": 2.64}, "gap_eV": {"r²SCAN+rVV10": 6.67, "HSE06-D3(BJ)": 8.11}, "band_edges_from_the_vacuum_eV": {"r²SCAN+rVV10": {"highest_filled": -9.94, "lowest_empty": -3.27}, "HSE06-D3(BJ)": {"highest_filled": -11.13, "lowest_empty": -3.02}}, "dipole_e_Å": 0.18, "positions_Å": "F181 3.50 0.83 16.38; F183 1.04 3.36 16.57; Al193 2.30 2.06 16.99; F194 1.07 0.82 16.41; F195 2.34 2.02 18.61; F196 3.59 3.25 16.41"}, {"state": "the surface with 1 PMe₃ on its Al atom", "formula": "Al₄₉PC₃H₉F₁₄₇", "other_starts_relaxed_by_dft_lie_higher_by_eV": [0.12, 0.18, 0.24, 0.24], "bonded_neighbours_Å": {"Al193": "F195 1.64, F196 1.72, F181 1.73, P197 2.38"}, "bonds_that_tie_it_to_the_surface_Å": {"Al193": [1.72, 1.73]}, "ligands'_bonds_to_metal_atoms_Å": ["PMe₃: P197–Al193 2.38"], "rise_from_its_starting_place_Å": 0.56, "bader_charges_e": {"Al193": 2.54, "P197": 1.5, "sum over the ligands": 0.18}, "gap_eV": {"r²SCAN+rVV10": 6.54, "HSE06-D3(BJ)": 7.74}, "dipole_e_Å": 1.97}, {"state": "the surface with 2 PMe₃ on its Al atom", "formula": "Al₄₉P₂C₆H₁₈F₁₄₇", "other_starts_relaxed_by_dft_lie_higher_by_eV": [0.0, 0.04, 0.47], "bonded_neighbours_Å": {"Al193": "F195 1.66, F196 1.81, F181 1.83, P197 2.45, P210 2.51"}, "bonds_that_tie_it_to_the_surface_Å": {"Al193": [1.81, 1.83]}, "ligands'_bonds_to_metal_atoms_Å": ["PMe₃: P197–Al193 2.45", "PMe₃: P210–Al193 2.51"], "rise_from_its_starting_place_Å": 0.74, "bader_charges_e": {"Al193": 2.51, "P197": 1.54, "P210": 1.55, "sum over the ligands": 0.25}, "gap_eV": {"r²SCAN+rVV10": 5.36, "HSE06-D3(BJ)": 6.15}, "band_edges_from_the_vacuum_eV": {"r²SCAN+rVV10": {"highest_filled": -6.57, "lowest_empty": -1.21}, "HSE06-D3(BJ)": {"highest_filled": -7.11, "lowest_empty": -0.96}}, "dipole_e_Å": 2.44, "positions_Å": "F181 3.69 0.95 16.41; Al193 3.92 2.21 17.72; F195 5.33 1.73 18.45; F196 4.37 3.34 16.38; P197 2.32 0.89 19.04; C198 0.58 1.38 19.11; C199 2.91 0.96 20.77; C200 2.39 -0.88 18.68; H201 0.06 0.81 19.89; H202 0.13 1.19 18.14; H203 0.51 2.45 19.33; H204 2.37 0.21 21.36; H205 2.73 1.94 21.20; H206 3.98 0.75 20.80; H207 3.43 -1.20 18.68; H208 1.85 -1.43 19.45; H209 1.94 -1.07 17.71; P210 3.62 4.41 18.88; C211 2.36 5.55 18.23; C212 3.35 4.47 20.68; C213 5.20 5.27 18.66; H214 1.36 5.15 18.40; H215 2.51 5.66 17.16; H216 2.49 6.53 18.70; H217 3.45 5.50 21.02; H218 2.35 4.12 20.93; H219 4.09 3.85 21.19; H220 5.16 6.25 19.14; H221 5.40 5.40 17.60; H222 6.01 4.67 19.07"}, {"state": "PMe₃", "formula": "PC₃H₉", "bader_charges_e": {"P1": 1.6}}, {"state": "the surface without its Al atom and 3 F", "formula": "Al₄₈F₁₄₄", "bonded_neighbours_Å": {"F180": "Al35 1.66", "F192": "Al45 1.66", "Al45": "F192 1.66, F173 1.84, F169 1.84, F182 1.85, F174 1.86, F168 1.90", "Al34": "F150 1.73, F173 1.76, F149 1.76, F148 1.76, F152 1.76", "Al47": "F146 1.73, F65 1.75, F169 1.76, F145 1.76, F175 1.76", "F182": "Al16 1.76, Al45 1.85", "Al16": "F101 1.73, F102 1.75, F100 1.76, F182 1.76, F103 1.76"}, "gap_eV": {"r²SCAN+rVV10": 6.76, "HSE06-D3(BJ)": 8.2}, "dipole_e_Å": 0.0, "positions_Å": "Al16 -2.95 3.88 14.53; Al34 3.98 3.88 14.53; Al45 0.55 3.86 14.92; Al47 0.38 0.41 14.53; F180 3.59 0.81 16.50; F182 -1.21 4.09 14.41; F192 0.24 4.27 16.49"}, {"state": "AlF₃(PMe₃)₂", "formula": "AlP₂C₆H₁₈F₃", "bonded_neighbours_Å": {"Al1": "F4 1.70, F2 1.70, F3 1.70, P18 2.50, P5 2.50"}, "bader_charges_e": {"Al1": 2.56, "F2": -0.9, "F3": -0.9, "F4": -0.9, "P5": 1.63, "P18": 1.63}, "homo_lumo_gap_eV": {"r²SCAN+rVV10": 5.67, "HSE06-D3(BJ)": 6.0}, "positions_Å": "Al1 9.02 11.01 8.83; F2 8.91 10.65 7.18; F3 7.63 11.41 9.71; F4 10.53 10.97 9.60; P5 9.35 13.42 8.27; C6 9.51 14.52 9.71; C7 10.83 13.79 7.28; C8 7.99 14.16 7.31; H9 10.37 14.20 10.31; H10 8.62 14.43 10.33; H11 9.64 15.57 9.42; H12 10.92 14.85 7.06; H13 11.71 13.45 7.82; H14 10.78 13.23 6.34; H15 7.88 13.60 6.38; H16 8.17 15.21 7.09; H17 7.07 14.06 7.88; P18 8.68 8.60 9.38; C19 8.72 8.22 11.16; C20 7.09 7.91 8.82; C21 9.92 7.48 8.67; H22 7.94 8.79 11.66; H23 8.57 7.16 11.36; H24 9.68 8.53 11.57; H25 7.02 8.02 7.74; H26 6.28 8.49 9.27; H27 6.99 6.86 9.09; H28 9.73 6.43 8.94; H29 9.91 7.58 7.59; H30 10.91 7.77 9.03"}, {"state": "AlF₃", "formula": "AlF₃", "bonded_neighbours_Å": {"Al1": "F4 1.63, F3 1.63, F2 1.63"}, "bader_charges_e": {"Al1": 2.6, "F4": -0.87}}]}, "run_times": ["r²SCAN+rVV10 relaxation in our DFT code, with the learned potential PET-MAD choosing the steps, 12 runs (192 to 222 atoms): 95 to 529 s each on 16 vCPUs (AMD EPYC, AMD EPYC 9755, Intel Xeon).", "r²SCAN+rVV10 single point in our DFT code, with a search for lower electronic states, 12 runs (192 to 222 atoms): 101 to 328 s each on 16 vCPUs (AMD EPYC, AMD EPYC 9755, Intel Xeon).", "search for low forms with the learned potential PET-MAD and D3(BJ), 7 runs (192 to 222 atoms): 2,949 to 7,269 s each on 16 vCPUs (AMD EPYC).", "search for low forms with the learned potential PET-MAD and D3(BJ) (196 atoms): 4,768 s on 32 vCPUs (AMD EPYC).", "rev-vdW-DF2 single point in our DFT code, with a search for lower electronic states, 5 runs (192 to 222 atoms): 75 to 196 s each on 16 vCPUs (AMD EPYC, AMD EPYC 9755).", "RPBE single point in our DFT code, with a search for lower electronic states, 5 runs (192 to 222 atoms): 63 to 157 s each on 16 vCPUs (AMD EPYC, AMD EPYC 9755, Intel Xeon).", "HSE06-D3(BJ) single point in our DFT code, with a search for lower electronic states, 2 runs (196 to 222 atoms): 17 to 21 s each on one H200.", "ωB97M-V single point in our DFT code, with a search for lower electronic states, 2 runs (196 to 222 atoms): 52 to 58 s each on one H200.", "HSE06-D3(BJ) single point in our DFT code, with a search for lower electronic states (209 atoms): 24 s on one H100.", "ωB97M-V single point in our DFT code, with a search for lower electronic states (209 atoms): 62 s on one H100.", "search for a molecule's low forms with the learned potential OrbMol-v2, 3 runs (4 to 30 atoms): 17 to 91 s each on 8 vCPUs (AMD EPYC).", "r²SCAN+rVV10 relaxation of a molecule in our DFT code, with the learned potential OrbMol-v2 choosing the steps, 3 runs (4 to 30 atoms): 13 to 74 s each on 16 vCPUs (AMD EPYC).", "r²SCAN+rVV10 single point of a molecule in our DFT code, with a search for lower electronic states, 2 runs (4 to 13 atoms): 29 to 38 s each on 8 vCPUs (AMD EPYC).", "rev-vdW-DF2 single point of a molecule in our DFT code, with a search for lower electronic states, 2 runs (4 to 13 atoms): 18 to 22 s each on 8 vCPUs (AMD EPYC).", "RPBE single point of a molecule in our DFT code, with a search for lower electronic states, 2 runs (4 to 13 atoms): 10 to 13 s each on 8 vCPUs (AMD EPYC).", "HSE06-D3(BJ) single point of a molecule in our DFT code, with a search for lower electronic states, 2 runs (4 to 13 atoms): 20 to 32 s each on 8 vCPUs (AMD EPYC).", "ωB97M-V single point of a molecule in our DFT code, with a search for lower electronic states, 2 runs (4 to 13 atoms): 63 to 83 s each on 8 vCPUs (AMD EPYC).", "HSE06-D3(BJ) single point in our DFT code, with a search for lower electronic states, 2 runs (192 atoms): 418 to 428 s each on 16 vCPUs (AMD EPYC).", "ωB97M-V single point in our DFT code, with a search for lower electronic states, 2 runs (192 atoms): 1,727 to 2,219 s each on 16 vCPUs (AMD EPYC).", "r²SCAN+rVV10 single point of a molecule in our DFT code, with a search for lower electronic states (30 atoms): 71 s on 16 vCPUs (AMD EPYC).", "rev-vdW-DF2 single point of a molecule in our DFT code, with a search for lower electronic states (30 atoms): 56 s on 16 vCPUs (AMD EPYC).", "RPBE single point of a molecule in our DFT code, with a search for lower electronic states (30 atoms): 19 s on 16 vCPUs (AMD EPYC).", "HSE06-D3(BJ) single point of a molecule in our DFT code, with a search for lower electronic states (30 atoms): 12 s on one H200.", "ωB97M-V single point of a molecule in our DFT code, with a search for lower electronic states (30 atoms): 34 s on one H200.", "r²SCAN+rVV10 single point of the bulk crystal in our DFT code, with a search for lower electronic states (8 atoms): 4 s on 16 vCPUs (AMD EPYC).", "rev-vdW-DF2 single point of the bulk crystal in our DFT code, with a search for lower electronic states (8 atoms): 4 s on 16 vCPUs (AMD EPYC).", "RPBE single point of the bulk crystal in our DFT code, with a search for lower electronic states (8 atoms): 3 s on 16 vCPUs (AMD EPYC).", "HSE06-D3(BJ) single point of the bulk crystal in our DFT code, with a search for lower electronic states (8 atoms): 42 s on 16 vCPUs (AMD EPYC).", "ωB97M-V single point of the bulk crystal in our DFT code, with a search for lower electronic states (8 atoms): 23 s on one H200."]}